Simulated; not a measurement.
{"step": "Co(CH2CHCH2)* → Co(CH2CHCH)* + H*", "face": "Co(0001)", "about": "Part of a network of reactions for the thermal atomic layer deposition of Co on itself. The slab was cut from the crystal at rev-vdW-DF2's lattice (a = 2.478, c = 4.003 Å), and is 6.0 Å thick, with its lowest 50% of atoms held. It's a magnet in rev-vdW-DF2, with up to 1.7 μB on an atom, and the learned potentials that proposed its structures take no spin. In rev-vdW-DF2's tests of this slab with Cl, CO and an adatom, a finer k-mesh than the energies' moved an energy of adsorption by up to 0.02 eV (1.2%), a wider cell (where the site was the same) by 0.01 eV (0.7%), and more held layers by 0.02 eV (0.9%), where the percentages are of those energies' mean size. r²SCAN+rVV10 makes the clean slab a stronger magnet than rev-vdW-DF2 does (1.80 μB an atom against 1.67), and can stand apart on it: counted from CH₄ and H₂, it puts a C atom 0.67 eV higher, against at most 0.13 on the pure metals without spin.", "method": "Plane-wave PAW DFT in our DFT code. rev-vdW-DF2 made the structures and vibrations, from starts that learned potentials proposed, and r²SCAN+rVV10, optB88-vdW and RPBE are single points on those structures. optB88-vdW is close kin to rev-vdW-DF2, so their agreement shows little, and RPBE has no dispersion, so it binds large fragments too weakly. A star marks what is adsorbed. Each fragment is alone in its cell on a clean face, where a film that grows is crowded and rough. Energies are electronic, with no zero-point energy unless they say so. The slab is Co64, with its lowest 32 atoms held, in a cell of 0.85 nm² by 22.5 Å, with a dipole correction. Its k-mesh is 2×2 shifted for structures and 3×3 shifted for energies, which are extrapolated from a Gaussian smearing of 0.2 eV. Each energy had a search for lower electronic states. rev-vdW-DF2's also tested for a magnet, and the other methods have spin only where it found one. Wavenumbers are with the slab held still, so by the reduced mass the stretch of a bond to one of its atoms is too low, by up to about half where that atom is much the lighter. Reactants and products are each at their lowest found, and apart, from runs that aren't among those timed here. Atoms count as bonded within 1.22 times the sum of their covalent radii plus 0.1 Å, and hollows of different stacking aren't told apart.", "search": "The learned potential PET-MAD began 18 scans and 40 guesses with the bonds half made, and refined the lowest, which it also tried at 24 other places. Another learned potential climbed from 32 copies of the lowest tops. DFT tried 4 of the lowest paths, and a lower one may exist. Moves between sites and conformers are taken to be faster than the step. One calculator jumped between all these structures, which is the likely cause of any warning on its trajectory's energy.", "known_errors": ["Against 15 barriers of small molecules on Ru, Rh, Ir and NiAl, derived from measurements (three are those of functionals that match molecular beams, one of them RPBE), the mean absolute error was 0.41 eV (46% of the mean size) in rev-vdW-DF2, 0.50 (55%) in r²SCAN+rVV10, 0.35 (39%) in optB88-vdW and 0.16 (18%) in RPBE. On average rev-vdW-DF2 put the 7 from the gas 0.56 eV (77%) too low, the 5 splittings on the surface 0.29 eV (31%) too low and the 3 recombinations 0.28 eV (22%) too high. In rev-vdW-DF2, 29 differences between them of over 0.2 eV (0.87 on average) were 58% off, and 86% had the right sign. So rev-vdW-DF2 missed our pass mark (0.2 eV and 25%, with differences under 50% off and 85% right in sign). RPBE met it. Trends between faces are barely tested. No measured case had a halogen, a precursor or a large ligand, or was on Mo or a silicide.", "In all 26 whole reactions that were checked against tabulated enthalpies (of metal halides, carbonyls and RuO₄), all four methods put the way from the gaseous precursor to the film too far uphill, by a mean 1.6 to 1.9 eV a molecule (47% to 57% of the mean size). Their spread doesn't show this error, and how it's shared among the steps is unknown.", "A random 162 steps were searched again on PET-MAD alone, about three times as hard and from another seed. In rev-vdW-DF2 its top was over 0.1 eV lower (about 14% of a typical barrier) in 24, and that much higher in 11. Only 10 of the lower ones were converged saddles that lead to the products, and those were at most 0.5 eV lower.", "As a test of the program alone, VASP made r²SCAN+rVV10 single points on the same structures for 1099 steps of smaller fragments without spin. Its barriers differed from our DFT code's by a mean 0.004 eV (0.6% of their mean size), and by at most 0.03."], "outcome": "The top is a saddle that was converged on DFT's forces, with a negative curvature along its mode. DFT relaxations from its two sides gave the structures before and after it. Those could stop at 0.05 eV/Å, so either may be a shelf and no true minimum.", "top_above_the_reactants_eV": {"rev-vdW-DF2": 0.6, "r²SCAN+rVV10": 0.66, "optB88-vdW": 0.66, "RPBE": 0.7, "range": "0.10 eV, 15% of their mean size (0.06 eV without RPBE)"}, "reaction_energy_eV": {"rev-vdW-DF2": -0.14, "r²SCAN+rVV10": -0.25, "optB88-vdW": -0.01, "RPBE": 0.14, "range": "0.39 eV, 289% of their mean size (0.24 eV without RPBE)", "signs": "differ, but only by RPBE's"}, "rates": {"about": "By transition-state theory, at kT/h over the highest in free energy of the top and the two sides, with no tunnelling, diffusion or count of equivalent paths. Where two fragments meet, a constant is per site, and is to be multiplied by both coverages. The adsorbate's atoms vibrate harmonically on a rigid slab, with imaginary modes and those under 50 cm⁻¹ raised to that, which understates the entropy of what is loosely bound.", "°C": [200, 300, 400], "forward": {"rev-vdW-DF2_zero_point_change_to_the_top_eV": -0.16, "rev-vdW-DF2_prefactor_over_the_top_at_300_°C_per_s": "8.9e+12", "log10_rate_constant_per_s": {"rev-vdW-DF2": [8.1, 9.0, 9.7], "r²SCAN+rVV10": [7.5, 8.6, 9.3], "optB88-vdW": [7.5, 8.5, 9.2], "RPBE": [7.0, 8.1, 8.9], "range": [1.1, 0.9, 0.8], "range_without_RPBE": [0.6, 0.5, 0.5]}}, "backward": {"rev-vdW-DF2_zero_point_change_to_the_top_eV": -0.02, "rev-vdW-DF2_prefactor_over_the_top_at_300_°C_per_s": "2.9e+13", "log10_rate_constant_per_s": {"rev-vdW-DF2": [5.7, 7.1, 8.1], "r²SCAN+rVV10": [4.0, 5.8, 7.0], "optB88-vdW": [6.5, 7.8, 8.7], "RPBE": [7.6, 8.7, 9.5], "range": [3.6, 2.9, 2.5], "range_without_RPBE": [2.5, 2.0, 1.7]}}}, "in_rev-vdW-DF2": {"apart": {"Co(CH2CHCH2)*": "Co to 3 Co; C to 1 Co; C to 3 Co", "Co(CH2CHCH)*": "Co to 3 Co; C to 3 Co; C to 1 Co; C to 2 Co", "H*": "H to 3 Co"}, "along_the_path": {"before": {"eV_against_the_top_on_the_structures_mesh": -0.53, "parting_C7–H8_Å": 1.13, "bonded": "Co to 4 Co; C to 1 Co; C to 3 Co"}, "top": {"eV_against_the_top_on_the_structures_mesh": 0.0, "parting_C7–H8_Å": 1.69, "bonded": "Co to 4 Co; C to 1 Co; C to 3 Co; H to 1 Co"}, "after": {"eV_against_the_top_on_the_structures_mesh": -0.5, "parting_C7–H8_Å": 2.81, "bonded": "Co to 4 Co; C to 1 Co; C to 3 Co; H to 3 Co; H to 1 Co"}}, "at_the_top": {"bonds_to_the_slab_Å": {"Co1–Co(s)": [2.21, 2.21, 2.57, 2.68], "C5–Co(s)": [2.2], "C7–Co(s)": [1.89, 2.06, 2.1], "H8–Co(s)": [1.52]}, "own_bonds_Å": {"Co1–C2": 1.98, "C2–H3": 1.1, "C2–H4": 1.1, "C2–C5": 1.45, "C5–H6": 1.09, "C5–C7": 1.43, "C7–H9": 1.15}, "bader_charge_e": -0.38, "bader_charges_e": {"Co1": 0.24, "C2": -0.21, "H3": 0.03, "H4": 0.03, "C5": -0.08, "H6": 0.05, "C7": -0.38, "H8": -0.07, "H9": 0.01}, "work_function_eV": {"clean": 5.21, "with_it": 4.38}, "d_band_centre_of_the_bonded_atoms_when_clean_eV": -1.39, "moment_of_the_cell_μB": {"clean": 106.89, "with_it": 106.87}, "largest_move_of_a_slab_atom_Å": 0.2, "wavenumbers_cm-1": "812i 72 94 158 203 212 253 312 314 376 462 560 620 771 825 873 961 1066 1161 1183 1337 1391 1803 2483 2944 3024 3040", "structure_Å": "Co1 0.00 0.00 1.72; C2 1.36 -0.32 3.12; H3 1.62 0.71 3.40; H4 0.89 -0.90 3.93; C5 2.34 -1.03 2.32; H6 2.45 -2.11 2.49; C7 3.28 -0.36 1.48; H8 4.82 -1.05 1.54; H9 3.45 0.72 1.82; Co(s) -1.82 1.09 0.09; Co(s) -0.69 -1.12 -0.06; Co(s) 0.62 1.22 -0.02; Co(s) 1.81 -1.00 0.19; Co(s) 3.10 1.14 0.02; Co(s) 4.35 -1.06 0.09"}}, "run_times": ["a search for a fragment's poses with the learned potential PET-MAD (73 atoms): 701 s on 16 vCPUs (Intel Xeon).", "a search for a step's saddles with the learned potential PET-MAD (73 atoms): 610 s on 16 vCPUs (Intel Xeon).", "rev-vdW-DF2 search for a saddle and its ends in our DFT code, with the learned potential PET-MAD choosing the steps, 2 runs (73 atoms): 1,093 to 1,760 s each on 16 vCPUs (AMD EPYC, Intel Xeon).", "rev-vdW-DF2 relaxation of a slab in our DFT code (64 atoms): 82 s on 16 vCPUs (Intel Xeon).", "rev-vdW-DF2 single point on a slab in our DFT code, with a search for lower electronic states, 3 runs (64 to 73 atoms): 138 to 308 s each on 16 vCPUs (AMD EPYC, Intel Xeon).", "r²SCAN+rVV10 single point on a slab in our DFT code, with a search for lower electronic states, 2 runs (64 to 73 atoms): 241 to 1,030 s each on 16 vCPUs (AMD EPYC, Intel Xeon).", "optB88-vdW single point on a slab in our DFT code, with a search for lower electronic states, 2 runs (64 to 73 atoms): 205 to 277 s each on 16 vCPUs (AMD EPYC, Intel Xeon).", "RPBE single point on a slab in our DFT code, with a search for lower electronic states, 2 runs (64 to 73 atoms): 124 to 189 s each on 16 vCPUs (AMD EPYC).", "searches for saddles and their ends with a learned potential, and not DFT (73 atoms): 16 s on one shared H100.", "rev-vdW-DF2 force constants of an adsorbate by finite differences in our DFT code, 2 runs (73 atoms): 405 to 689 s each on 16 vCPUs (AMD EPYC)."]}